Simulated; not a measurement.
{"formula": "Cu3(PO4)2", "space_group": "P-3m1", "property": "magnetic ground state among collinear orders", "method": {"name": "r²SCAN", "program": "dft", "known_error": "On insulators without a U in our tests, it told rightly whether a magnet has a net moment or is an antiferromagnet in 124 of 135, missed measured ordered moments by 0.4 μB on average, and gave an order to 9 of 22 that really have none. Its competing phases and elements may have used any of our builds. Put on one zero, their energies agreed within 0.13 meV per atom in nine of ten, but about one magnetic run in fifty ended in another state."}, "notes": ["The moments are spins alone, and a site's is that within a sphere whose radius is about 0.4 of its atom's shortest bond.", "A label such as O2 counts that element's sites, in the structure's order."], "caution": "Some of these results are doubtful; see the notes after them.", "values": {"magnetic_order": "ferromagnetic", "kind_of_order_is_decided_in_this_method": false, "net_moment_μB_per_formula_unit": 3.0, "magnetisation_T": 0.2, "site_moments_μB": {"Cu": 0.67, "O2": 0.14}, "list_of_orders": [{"order": "parallel spins", "energy_meV_per_magnetic_atom": 0}, {"order": "spins opposed in 1/3 of the Cu–Cu pairs at 3.26 Å, none at 4.78 Å and 2/3 at 5.64 Å", "energy_meV_per_magnetic_atom": 1.0}, {"order": "spins opposed in 2/3 of the Cu–Cu pairs at 3.26 Å, all at 4.78 Å and 2/3 at 5.64 Å", "energy_meV_per_magnetic_atom": 1.2}, {"order": "spins opposed in 2/3 of the Cu–Cu pairs at 3.26 Å, all at 4.78 Å and 1/3 at 5.64 Å", "energy_meV_per_magnetic_atom": 1.3}]}, "measured": ["Measured on Cu3(PO4)2 (P-1): ordered moment 0.68 μB (for Cu)."], "structure": {"cell": {"a": 6.514, "c": 4.782}, "sites": [["Cu", "3e", 0.5, 0, 0], ["P", "2d", "1/3", "2/3", 0.3692], ["O", "2d", "1/3", "2/3", 0.6816], ["O", "6i", 0.2078, 0.7922, 0.2263]], "relaxed_in": "r²SCAN", "starting_structure": "a calculated one from the Open Quantum Materials Database"}, "ground_state": {"method": "r²SCAN", "program": "dft", "energy_above_hull_meV_per_atom": 128}, "notes_on_the_results": {"notes": ["By their coarse meshes of k-points, the list's energies can be several meV off.", "The crystal lies 128 meV per atom above another structure of this formula, one from the Materials Project in space group P-1.", "The magnetic order is undecided, since the lowest states are too close to rank with confidence. One of them has opposed spins and no net moment, and the values are for another.", "This is the lowest state found from eight collinear starts. The list's distances and energies, per Cu, are from rougher runs with fewer k-points, on the structure relaxed from parallel spins. With the two compared states relaxed and with the full k-points, the best other state (spins opposed in 2/3 of the pairs at 3.26 Å, all at 4.78 Å and 1/3 at 5.64 Å) lies 0.2 meV per Cu higher. The gap depends on the order: in r²SCAN and on the same k-points, another state, with opposed spins and no net moment, has a gap that is 0.24 eV wider. The list leaves out further states, from +2.1 up.", "Without a U, the gap in r²SCAN of a compound with moments on an open d shell can be several times too narrow."]}}